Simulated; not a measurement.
{"material": "amorphous SiO₂/largely crystalline HfO₂ with an oxide layer of 75% Th and 25% Mg", "family": "dipole layers between amorphous silica and largely crystalline hafnia", "design": {"dopant": "Th", "codopant": "Mg", "share": 25}, "added_cations_1e14_per_cm2": {"Mg": 1.81, "Th": 5.44}, "method": "Learned potentials made this structure. NEP89 quenched the two films, and PET-MAD relaxed them, and then, with every mass set to 25 u, melted the middle of the stack at 5000 K, held it at 3200 K for 4.5 ps, cooled it to 1400 K in 9 ps and then to 100 K, and relaxed it. r²SCAN at 500 eV (PAW, Γ point, dipole correction) then relaxed it for up to 12 steps, towards 0.12 eV/Å. Atoms tagged 0 stayed where the potentials put them, and those tagged 2 moved as one body. The undoped stacks' and crystalline oxides' values were calculated beforehand in the DFT code, with the same PAW files. A threshold shift is the vacuum step of a blank, which is the same stack with a layer of HfO₂, less this stack's.", "check_against_measurements": "This method missed its check: for six elements, differences between mean shifts were 0.32 V off, where 0.25 was allowed and predicting no change gives 0.44. That supports a large change's direction, and not its size. The other quantities are unchecked. No measured shift was compared for Th.", "limits": "There is no silicon channel, gate metal or fixed charge, and the layer was put at the interface by hand. The potentials have no explicit long-range electrostatics. PET-MAD's energies favour large dipoles more than r²SCAN's do, so it probably exaggerates differences between layers. The slab's free faces can set its gap. The melt's height is fixed by an assumed volume for each oxide, which the added thickness mostly repeats.", "note": "This is one small glass. Its step scatters from glass to glass by 0.6 to 1.2 V, depending on the layer, so only the mean of many is a prediction. A state's shares are as the DFT code divides it among the atoms, and another division would give other shares.", "zero_of_the_shifts": "The blank only adds HfO₂ to HfO₂, which should shift nothing, yet its vacuum step lies 0.26 ± 0.05 V from that of the stack with no layer, for an unknown cause. So the zero of these shifts is unsure by about that much, and those from the blank were mostly more negative than the measured ones.", "threshold_shift_of_all_cells_V": {"mean": -0.426, "standard_error": 0.066, "cells": 126, "mean_from_the_stack_with_no_layer": -0.151}, "r2SCAN": {"vacuum_step_hafnia_less_silica_eV": -0.67, "slab_gap_eV": 4.305, "highest_filled_state_shares": {"O": 0.95, "Si": 0.0, "Hf": 0.05, "Th": 0.0, "Mg": 0.0}, "lowest_empty_state_shares": {"O": 0.52, "Si": 0.04, "Hf": 0.22, "Th": 0.2, "Mg": 0.02}, "threshold_shift_V": -0.078, "largest_force_left_eV_per_angstrom": 0.055, "dopants": {"Mg": {"effective_coordination_number": 3.39, "oxygen_bond_angstrom": 1.955, "share_of_its_oxygens_on_Si": 0.57, "share_of_its_oxygens_on_Hf": 0.43}, "Th": {"effective_coordination_number": 5.67, "oxygen_bond_angstrom": 2.334, "share_of_its_oxygens_on_Si": 0.48, "share_of_its_oxygens_on_Hf": 0.44}}, "Si_O_Si_bridges": 41, "oxygens_on_one_Si": 14, "O_O_bonds": 0}, "structure_from_the_learned_potentials": {"cell_angstrom": [10.5, 10.5, 29.0], "elements": "O Si Si O Si Si O O O O O O O O Si Si O Si O O Si O Si O O O O O O O O O Si Si Si Si O Si O O O O O O O O O Si Si Si O O Si O Si Si Si O O Si O Si O O O O O O O O Si O O O O Hf O Hf Hf O O Hf O O Hf O O O O O O O O O Hf O O O O Hf Hf O Hf Hf Hf O O Hf O Hf O O Hf Hf Hf O Hf O Hf Hf O Hf O O O O O O O O O O O O Hf O O Hf O O Hf Hf O O O Th Mg O O Th Th O O Th O O O O O O O O Mg O Th Th", "tags": "0011110101001001111010101000011110000011100111111000010001011110000010012121122121112112222211121212122112222122222112121111111221211112222112121111111111111111111111", "positions_angstrom": [[3.792, 8.636, 7.532], [7.759, 6.128, 5.799], [9.894, 1.093, 9.375], [9.49, 9.318, 18.076], [0.37, 8.541, 8.877], [9.224, 5.078, 15.7], [2.529, 9.743, 5.603], [3.95, 5.164, 9.71], [0.84, 8.974, 7.406], [9.782, 7.323, 8.921], [9.82, 1.981, 7.934], [0.315, 0.647, 5.914], [0.188, 4.464, 16.101], [5.934, 2.507, 5.508], [5.158, 8.145, 8.273], [7.443, 0.231, 11.167], [8.05, 3.777, 11.787], [3.178, 1.151, 8.938], [5.857, 6.582, 17.758], [5.305, 6.587, 7.891], [3.766, 5.217, 13.913], [7.894, 6.068, 7.41], [4.796, 4.929, 11.078], [7.062, 10.428, 5.463], [6.687, 3.018, 9.531], [6.581, 5.103, 5.351], [7.075, 1.338, 7.661], [5.059, 8.904, 5.225], [7.426, 7.683, 5.39], [4.603, 8.286, 9.818], [1.884, 9.91, 14.314], [6.14, 0.503, 10.161], [7.433, 4.211, 10.352], [0.003, 4.905, 5.938], [1.467, 10.311, 6.687], [2.9, 5.617, 5.732], [6.392, 8.9, 7.53], [5.436, 4.038, 5.816], [4.834, 3.371, 11.486], [4.191, 5.719, 12.364], [8.554, 1.082, 10.284], [0.161, 3.307, 5.784], [8.515, 2.015, 5.612], [6.314, 5.358, 10.653], [0.029, 7.914, 12.68], [9.018, 6.709, 15.626], [2.797, 2.494, 9.762], [7.717, 4.362, 13.278], [6.121, 1.602, 8.931], [7.073, 1.446, 6.042], [10.377, 5.223, 7.537], [4.625, 1.343, 8.24], [3.629, 8.592, 5.896], [8.676, 4.89, 9.56], [6.535, 8.962, 5.892], [9.963, 1.967, 6.314], [4.356, 5.309, 8.156], [1.355, 3.888, 11.749], [9.2, 5.596, 5.217], [1.769, 2.525, 11.034], [9.156, 4.324, 14.173], [3.109, 8.821, 10.326], [1.747, 8.139, 9.655], [1.372, 5.433, 5.264], [4.016, 4.548, 5.145], [2.956, 5.472, 7.357], [5.168, 4.098, 7.431], [2.117, 0.875, 7.761], [4.725, 5.675, 15.068], [3.246, 7.139, 5.324], [9.157, 5.873, 8.389], [7.389, 5.936, 13.285], [4.308, 7.558, 23.855], [1.587, 1.934, 15.938], [0.81, 10.372, 23.81], [6.186, 10.385, 19.792], [4.565, 9.106, 20.013], [0.81, 3.752, 22.32], [4.31, 9.004, 22.333], [7.68, 3.956, 20.126], [6.062, 5.167, 21.839], [2.664, 5.218, 19.71], [3.572, 3.561, 13.994], [4.497, 0.457, 14.668], [4.309, 3.751, 22.323], [0.334, 1.406, 18.944], [3.096, 10.42, 9.993], [6.062, 10.417, 21.849], [0.809, 5.118, 23.795], [7.807, 10.371, 23.81], [7.812, 5.118, 23.796], [2.56, 5.166, 21.839], [1.51, 9.547, 17.23], [7.716, 6.45, 19.572], [0.823, 8.247, 18.469], [7.807, 2.314, 23.851], [4.42, 6.417, 19.882], [7.807, 7.558, 23.854], [7.017, 0.946, 12.586], [6.058, 6.414, 23.425], [5.644, 10.294, 16.235], [4.307, 2.312, 23.854], [0.81, 9.005, 22.336], [0.606, 2.767, 17.548], [6.058, 5.269, 19.662], [2.56, 2.637, 22.038], [9.56, 7.891, 22.044], [7.809, 9.005, 22.334], [9.558, 10.418, 21.854], [4.399, 7.927, 18.408], [6.058, 7.891, 22.042], [2.559, 10.418, 21.851], [9.558, 6.412, 23.425], [9.558, 1.17, 23.434], [2.559, 6.413, 23.425], [7.145, 9.378, 15.278], [7.814, 2.715, 17.861], [0.809, 2.314, 23.85], [9.575, 0.068, 19.71], [6.059, 1.166, 23.432], [7.894, 4.575, 16.518], [9.401, 5.188, 19.752], [0.618, 9.152, 20.176], [9.309, 2.031, 16.578], [5.861, 3.836, 17.973], [9.433, 9.9, 14.03], [5.065, 1.473, 19.664], [9.558, 2.639, 22.04], [4.313, 10.37, 23.807], [2.466, 3.693, 18.238], [4.31, 5.117, 23.796], [4.263, 3.956, 20.139], [9.516, 3.756, 18.4], [6.24, 9.307, 18.014], [2.605, 0.082, 16.025], [9.56, 5.166, 21.838], [6.057, 2.638, 22.039], [7.808, 3.753, 22.321], [2.56, 7.892, 22.043], [0.819, 4.559, 20.202], [4.258, 2.636, 18.403], [2.559, 1.168, 23.433], [7.879, 9.274, 20.237], [0.809, 7.558, 23.854], [2.372, 1.602, 12.286], [4.834, 1.864, 13.014], [1.82, 7.106, 12.668], [2.193, 5.702, 13.951], [2.786, 8.632, 11.887], [8.006, 7.758, 17.696], [8.381, 1.238, 14.662], [4.023, 1.162, 17.129], [7.882, 9.238, 11.568], [8.404, 7.974, 13.461], [2.448, 6.994, 18.541], [10.277, 1.77, 13.486], [6.74, 3.262, 13.996], [10.257, 9.976, 9.4], [4.053, 9.028, 16.673], [10.026, 6.668, 18.46], [6.77, 1.489, 16.521], [7.872, 1.179, 19.181], [5.983, 5.123, 16.339], [0.487, 1.694, 10.422], [0.734, 10.212, 12.636], [1.159, 3.456, 14.023]]}, "structure_after_r2SCAN": {"cell_angstrom": [10.5, 10.5, 29.0], "elements": "O Si Si O Si Si O O O O O O O O Si Si O Si O O Si O Si O O O O O O O O O Si Si Si Si O Si O O O O O O O O O Si Si Si O O Si O Si Si Si O O Si O Si O O O O O O O O Si O O O O Hf O Hf Hf O O Hf O O Hf O O O O O O O O O Hf O O O O Hf Hf O Hf Hf Hf O O Hf O Hf O O Hf Hf Hf O Hf O Hf Hf O Hf O O O O O O O O O O O O Hf O O Hf O O Hf Hf O O O Th Mg O O Th Th O O Th O O O O O O O O Mg O Th Th", "tags": "0011110101001001111010101000011110000011100111111000010001011110000010012121122121112112222211121212122112222122222112121111111221211112222112121111111111111111111111", "positions_angstrom": [[3.792, 8.636, 7.532], [7.759, 6.128, 5.799], [9.924, 1.119, 9.374], [9.626, 9.404, 17.804], [0.377, 8.548, 8.883], [9.371, 5.216, 15.523], [2.529, 9.743, 5.603], [3.927, 5.234, 9.699], [0.84, 8.974, 7.406], [9.786, 7.333, 8.914], [9.82, 1.981, 7.934], [0.315, 0.647, 5.914], [0.331, 4.6, 15.897], [5.934, 2.507, 5.508], [5.158, 8.145, 8.273], [7.438, 0.305, 11.132], [7.99, 3.806, 11.752], [3.179, 1.175, 8.919], [5.982, 6.661, 17.545], [5.305, 6.587, 7.891], [3.849, 5.4, 13.838], [7.894, 6.068, 7.41], [4.84, 5.027, 11.019], [7.062, 10.428, 5.463], [6.707, 3.066, 9.457], [6.581, 5.103, 5.351], [7.075, 1.338, 7.661], [5.059, 8.904, 5.225], [7.426, 7.683, 5.39], [4.625, 8.325, 9.813], [1.935, 10.023, 14.16], [6.132, 0.593, 10.158], [7.429, 4.249, 10.299], [0.003, 4.905, 5.938], [1.467, 10.311, 6.687], [2.9, 5.617, 5.732], [6.392, 8.9, 7.53], [5.436, 4.038, 5.816], [4.889, 3.467, 11.388], [4.31, 5.849, 12.301], [8.59, 1.136, 10.286], [0.161, 3.307, 5.784], [8.515, 2.015, 5.612], [6.343, 5.439, 10.524], [0.042, 8.062, 12.552], [9.223, 6.834, 15.349], [2.816, 2.563, 9.664], [7.713, 4.491, 13.209], [6.11, 1.649, 8.907], [7.073, 1.446, 6.042], [10.377, 5.223, 7.537], [4.625, 1.343, 8.24], [3.629, 8.592, 5.896], [8.72, 4.889, 9.565], [6.535, 8.962, 5.892], [9.963, 1.967, 6.314], [4.356, 5.309, 8.156], [1.403, 4.013, 11.617], [9.2, 5.596, 5.217], [1.822, 2.634, 10.951], [9.18, 4.387, 14.044], [3.132, 8.855, 10.312], [1.761, 8.168, 9.657], [1.372, 5.433, 5.264], [4.016, 4.548, 5.145], [2.956, 5.472, 7.357], [5.168, 4.098, 7.431], [2.117, 0.875, 7.761], [4.782, 5.909, 14.987], [3.246, 7.139, 5.324], [9.157, 5.873, 8.389], [7.38, 6.043, 13.19], [4.461, 7.701, 23.584], [1.751, 2.056, 15.746], [0.964, 10.515, 23.539], [6.338, 10.501, 19.544], [4.693, 9.254, 19.783], [0.963, 3.895, 22.049], [4.464, 9.147, 22.062], [7.802, 4.057, 19.826], [6.215, 5.31, 21.567], [2.814, 5.346, 19.448], [3.688, 3.739, 13.937], [4.626, 0.418, 14.454], [4.462, 3.894, 22.051], [0.514, 1.48, 18.718], [3.088, 10.459, 9.988], [6.215, 10.56, 21.577], [0.962, 5.26, 23.524], [7.961, 10.514, 23.538], [7.965, 5.261, 23.524], [2.713, 5.309, 21.568], [1.648, 9.696, 17.038], [7.854, 6.561, 19.332], [0.947, 8.339, 18.196], [7.96, 2.457, 23.58], [4.563, 6.549, 19.674], [7.96, 7.701, 23.582], [7.065, 1.062, 12.537], [6.212, 6.556, 23.154], [5.794, 10.294, 16.008], [4.461, 2.455, 23.582], [0.963, 9.148, 22.064], [0.768, 2.87, 17.373], [6.196, 5.394, 19.389], [2.714, 2.78, 21.766], [9.713, 8.034, 21.772], [7.963, 9.148, 22.062], [9.712, 10.56, 21.582], [4.531, 8.035, 18.206], [6.212, 8.034, 21.771], [2.712, 10.561, 21.579], [9.712, 6.555, 23.154], [9.711, 1.313, 23.163], [2.712, 6.556, 23.154], [7.223, 9.113, 15.225], [7.951, 2.83, 17.697], [0.963, 2.457, 23.578], [9.728, 0.141, 19.443], [6.212, 1.309, 23.16], [8.058, 4.806, 16.406], [9.543, 5.322, 19.484], [0.767, 9.224, 19.908], [9.46, 2.216, 16.375], [6.001, 3.895, 17.681], [9.388, 10.106, 13.777], [5.296, 1.629, 19.391], [9.712, 2.782, 21.768], [4.467, 10.513, 23.536], [2.611, 3.812, 17.99], [4.464, 5.26, 23.524], [4.417, 4.085, 19.867], [9.674, 3.825, 18.219], [6.35, 9.381, 17.806], [2.756, 0.177, 15.821], [9.714, 5.309, 21.566], [6.211, 2.781, 21.767], [7.961, 3.896, 22.049], [2.713, 8.035, 21.772], [0.969, 4.701, 19.932], [4.396, 2.738, 18.151], [2.713, 1.311, 23.161], [8.029, 9.39, 19.976], [0.963, 7.701, 23.583], [2.478, 1.751, 12.196], [4.885, 2.006, 12.96], [1.796, 7.248, 12.644], [2.268, 5.84, 13.854], [2.837, 8.686, 11.867], [8.108, 7.843, 17.417], [8.522, 1.529, 14.468], [4.224, 1.267, 16.868], [7.79, 9.287, 11.452], [8.412, 8.104, 13.362], [2.586, 7.115, 18.309], [10.432, 1.913, 13.33], [6.727, 3.45, 13.99], [10.29, 9.997, 9.426], [4.157, 9.12, 16.48], [10.148, 6.754, 18.154], [6.973, 1.479, 16.264], [8.049, 1.271, 18.932], [6.112, 5.198, 16.095], [0.545, 1.73, 10.39], [0.771, 10.324, 12.486], [1.298, 3.575, 13.912]]}, "run_times": ["melt and quench of 2 cells with the learned potential PET-MAD, 64 runs (166 atoms): 3,061 to 6,061 s each on 4 vCPUs (AMD EPYC, Intel Xeon).", "r²SCAN relaxation, 127 runs (166 atoms): 162 to 914 s each on 16 vCPUs (AMD EPYC, Intel Xeon).", "HSE06 single point, 4 runs (166 atoms): 492 to 948 s each on 16 vCPUs (AMD EPYC, Intel Xeon)."]}